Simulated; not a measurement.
{"formula": "La2Pd3AuSn4", "space_group": "P-4m2", "property": "Mössbauer parameters", "of": {"nucleus": "119Sn"}, "method": {"name": "r²SCAN", "program": "dft", "known_error": "In our tests its isomer shifts missed 27 measured ones by 0.12 mm/s on average, and its splittings were typically a quarter off, and too large for tin(II)."}, "notes": ["The parameters are for atoms at rest. Velocities are for the γ ray of 23.87 keV. The splitting has the sign of eQVzz, for the excited level's tabulated quadrupole moment Q of −132 mb (Stone, IAEA, INDC(NDS)-0833, 2021). A site's number counts its element's sites in the structure's order.", "The isomer shift is against CaSnO₃ or SnO₂, from the density at the nucleus by a straight line that is fitted to the measured shifts of 27 sites. How well it ranks similar crystals hasn't been tested.", "Spin–orbit coupling is left out, which can move the gradients at and beside Au and Sn. In our tests it moved some heavy elements' by next to nothing, and Bi's in Bi₂Se₃ by over half."], "values": {"sites": {"Sn1": {"isomer_shift_mm_per_s": 1.76, "quadrupole_splitting_mm_per_s": 1.08, "Vzz_1e21_V_per_m2": -13.1, "asymmetry": 0, "Vzz_axis": "along c"}, "Sn2": {"isomer_shift_mm_per_s": 1.76, "quadrupole_splitting_mm_per_s": 1.06, "Vzz_1e21_V_per_m2": -12.7, "asymmetry": 0, "Vzz_axis": "along c"}, "Sn3": {"isomer_shift_mm_per_s": 1.73, "quadrupole_splitting_mm_per_s": 0.23, "Vzz_1e21_V_per_m2": -2.75, "asymmetry": 0.07, "Vzz_axis": "at right angles to c"}}, "mean_isomer_shift_mm_per_s": 1.74}, "structure": {"cell": {"a": 4.611, "c": 10.844}, "sites": [["La", "2g", 0, 0.5, 0.2441], ["Pd", "1a", 0, 0, 0], ["Pd", "2g", 0, 0.5, 0.6263], ["Au", "1b", 0.5, 0.5, 0], ["Sn", "1c", 0.5, 0.5, 0.5], ["Sn", "1d", 0, 0, 0.5], ["Sn", "2g", 0, 0.5, 0.8669]], "relaxed_in": "r²SCAN", "starting_structure": "a calculated one from the Alexandria database"}, "ground_state": {"method": "r²SCAN", "program": "dft", "energy_above_hull_meV_per_atom": 0, "magnetic_order": "none"}, "notes_on_the_results": {"notes": ["By Löwdin's projections, Sn1's valence shell holds 1.38 s and 2.80 p electrons, of which the p orbital along the axis of Vzz holds 1.07 electrons, and the two across it 0.86 each on average; Sn2's valence shell holds 1.38 s and 2.80 p electrons, of which the p orbital along the axis of Vzz holds 1.07 electrons, and the two across it 0.86 each on average; Sn3's valence shell holds 1.42 s and 3.01 p electrons, of which the p orbital along the axis of Vzz holds 1.02 electrons, and the two across it 1.00 each on average. These counts move charge from anions to cations, so they compare only between sites with like neighbours, and to about 0.03 electron. In our tests such counts followed large changes of a gradient, but not always those of about 10%. In a few test crystals an s electron was worth about +3.6 mm/s of shift, and a p electron −0.4."]}, "run_times": {"this_property": ["r²SCAN single point with electric field gradients (10 atoms, 1,690 k-points): 30 s on 16 vCPUs (AMD EPYC).", "r²SCAN single point with electric field gradients (10 atoms, 784 k-points): 64 s on 4 vCPUs (AMD EPYC).", "r²SCAN single point (10 atoms, 384 k-points): 36 s on 4 vCPUs (AMD EPYC).", "Together these used 15 vCPU-minutes."]}}